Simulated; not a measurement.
{"formula": "Y5Ga4", "space_group": "C2/m", "property": "electron–phonon coupling and superconductivity", "method": {"name": "An attempt at harmonic phonons and their coupling to the electrons by linear response in r²SCAN, without spin–orbit coupling, and then at the isotropic Eliashberg equations, with an assumed μ* of 0.13, the conventional value (arXiv:cond-mat/9604124), which we take at the phonons' root mean square energy", "program": "dft", "known_error": "In our tests on 39 superconductors it gave 0.3 to 5.5 times the measured transition temperature, and typically 1.3 times, on 20 its λ was typically 1.5 times the value inferred from experiment, and a few metals that hardly superconduct, or don't, got transitions of up to 12 K."}, "caution": "Some of these results are doubtful; see the notes after them.", "structure": {"cell": {"a": 10.882, "b": 4.41, "c": 10.051, "beta": 112.07}, "sites": [["Y", "2a", 0, 0, 0], ["Y", "4i", 0.1019, 0, 0.3918], ["Y", "4i", 0.2412, 0, 0.8224], ["Ga", "4i", 0.3865, 0, 0.3917], ["Ga", "4i", 0.4512, 0, 0.1673]], "relaxed_in": "r²SCAN", "starting_structure": "a calculated one from the Alexandria database"}, "values": {"electron_phonon_coupling_lambda": null, "superconducting_temperature_K": null}, "ground_state": {"method": "r²SCAN", "program": "dft", "energy_above_hull_meV_per_atom": 29, "magnetic_order": "ferromagnetic"}, "notes_on_the_results": {"notes": ["No value is given. The ground state has moments, which a run in PBEsol didn't keep, and this calculation is of the crystal without them.", "The run's numbers follow all the same. They may be far off.", "The DFT code relaxed the crystal again in r²SCAN, where its volume is 0.2% smaller. Linear response gave its harmonic phonons and their coupling to the electrons, on a mesh that stands for a supercell 12 Å wide. The electrons' smearing of 0.4 eV, with which the phonons were calculated, can hide a weak charge-density wave. For the sums over the Fermi surface, the phonons and their coupling were interpolated onto a much denser mesh.", "Coupling: λ = 0.35, with 0.56 states per eV per atom at r²SCAN's Fermi level. The phonons that couple have a logarithmic mean of 12.2 meV and a root mean square of 14.3 meV, so λ⟨ω²⟩ = 71 meV². That product goes inversely as the mass of the atoms that move, so it weighs light atoms most, and compares the strength of scattering only between crystals of like masses. The highest phonon is 25.8 meV.", "Phonons under 13.1 meV give half of λ. By wavevector, the 45% of the zone that couples most strongly gives half. The three lowest of the 27 branches give 28%. By the atoms that move, Y gives 0.21 and Ga gives 0.14.", "Transition: the isotropic Eliashberg equations give none down to 0.1 K with an assumed repulsion of μ* = 0.13, and 0.21 K with 0.10.", "The coupling makes the electrons 1 + λ = 1.35 times as heavy, and with that their heat capacity over the temperature is γ = 16.13 mJ/(mol K²) per formula unit. The bands alone give a plasma energy of E = 2.4 eV and a Fermi speed of v = 0.31 × 10⁶ m/s, in the mean over directions. With no isotropic transition, no gap, penetration depth or coherence length is given.", "With an eighth of the points on the mesh for the Fermi surface, λ comes out within 1%. The full mesh's density of states is within 3% of the converged one. The phonons' own mesh wasn't refined. The phonons were calculated directly at none of the wavevectors that would double the primitive cell, so an instability there could be missed.", "The remaining notes are on the crystal's structure and ground state.", "DFT often gives a metal weak moments that the real one lacks, so this one's may not be real."]}, "run_times": {"this_property": ["r²SCAN single point (9 atoms, 50 k-points): 13 s on 4 vCPUs (Intel Xeon).", "r²SCAN single point (9 atoms, 480 k-points): 21 s on 16 vCPUs (Intel Xeon).", "r²SCAN relaxation (9 atoms, 200 k-points, 4 steps): 19 s on 16 vCPUs (Intel Xeon).", "r²SCAN DFPT electron–phonon coupling with its ground state, Boltzmann resistivity and Eliashberg equations (9 atoms, 243 k-points, 9-point q-mesh, 4,608-point fine k- and q-mesh): 30 min on 60 vCPUs (Intel Xeon).", "Together these used 30 vCPU-hours."]}}